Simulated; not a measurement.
{"formula": "Ti3Au4Sn4", "space_group": "I-42m", "property": "elastic stiffness", "method": {"name": "r²SCAN, from the stresses under strains of about 1% with the atoms relaxed, at 0 K", "program": "dft", "known_error": "In our tests of r²SCAN on semiconductors and insulators without moments, the bulk modulus was typically 6% from the measured one (167 crystals), and the shear modulus 4%, mostly too high (57)."}, "notes": ["The constants are the independent ones, in Voigt's notation, with x along a and y in the plane of a and b.", "The first three moduli are a polycrystal's, as Hill's means of Reuss's and Voigt's bounds, and they give the sound speeds and the Debye temperature. The hydrostatic bulk modulus is a single crystal's, in the limit of zero pressure. The minimum conductivity is Cahill's estimate of what vibrations alone would carry in the same solid fully disordered, at high temperature, and isn't the crystal's.", "An elastically stable crystal can still have unstable vibrations.", "The values leave out spin–orbit coupling.", "The remaining notes are on the crystal's structure and ground state.", "In an intermetallic compound, boride, carbide or silicide of a transition metal, the gap in r²SCAN can be too wide as well as too narrow."], "structure": {"cell": {"a": 6.283, "c": 12.554}, "sites": [["Ti", "2a", 0, 0, 0], ["Ti", "4d", 0, 0.5, 0.25], ["Au", "8i", 0.2337, 0.2337, 0.1288], ["Sn", "4c", 0, 0.5, 0], ["Sn", "4e", 0, 0, 0.2687]], "relaxed_in": "r²SCAN", "starting_structure": "a calculated one from the Open Quantum Materials Database"}, "values": {"bulk_modulus_GPa": 106, "shear_modulus_GPa": 36.2, "young_modulus_GPa": 97.6, "poisson_ratio": 0.35, "elastically_stable": true, "elastic_constants_GPa": {"C11": 138, "C12": 94.9, "C13": 89.8, "C33": 133, "C44": 48.9, "C66": 52.4}, "density_g_per_cm3": 9.42, "hydrostatic_bulk_modulus_GPa": 106, "bulk_modulus_bounds_GPa": [106, 106], "shear_modulus_bounds_GPa": [33.4, 39.0], "universal_anisotropy_index": 0.84, "bulk_over_shear_modulus": 2.94, "young_moduli_along_x_y_z_GPa": [62.0, 62.0, 64.0], "linear_compressibilities_along_x_y_z_per_TPa": [2.92, 2.92, 3.57], "longitudinal_sound_speed_km_per_s": 4.05, "transverse_sound_speed_km_per_s": 1.96, "mean_sound_speed_km_per_s": 2.2, "debye_temperature_K": 232, "minimum_lattice_thermal_conductivity_W_per_m_K": 0.56}, "ground_state": {"method": "r²SCAN", "program": "dft", "energy_above_hull_meV_per_atom": 0, "magnetic_order": "none"}, "run_times": {"this_property": ["r²SCAN relaxation in a fixed cell for the elastic constants, 5 runs (11 atoms, 200 k-points): from 6 s (1 step) to 28 s (4 steps) on 16 vCPUs, summing to 1.9 min."]}}